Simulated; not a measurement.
{"formula": "PaCuGeO", "space_group": "P4/nmm", "property": "orbital make-up of the electronic states", "method": {"name": "r²SCAN, with Löwdin's projections of the states", "program": "our DFT code", "known_error": "In our tests on 61 crystals, our DFT code and VASP agreed within 0.05 eV on a centre and 1 point on a share nine times in ten, but another choice of orbitals often changes a share by 10 to 60% of itself, and typically moves a centre by 0.1 eV, or by 0.3 for an early metal's d and 0.7 for a metal's p."}, "notes": ["Our DFT code projects the states on free atoms' orbitals, made orthogonal by Löwdin's method, and our own script averages over energy, so counts and shares are approximate.", "A shell's centre is the mean energy of the middle 80% of its filled states, over all its element's atoms, and its marks are the means around their 10% and 90% points. Its count includes its share of the bonds, so a formally empty shell has one too.", "What a shell has below the lowest energy that is counted, as in the 2s bands of N, O and F, is left out, so its count can be short.", "Energies are from the Fermi level, and states are counted down to −12 eV, or −17 for Ge 4s. A shell may have gaps between its marks, so its centre is a mean and needn't be a level. Weight in a distant band can pull a mark far out, and the centre too.", "In reality the 5f states of Pa are much changed by spin–orbit coupling and by correlation, which are left out, so their figures are only a rough guide.", "Densities of states are of both spins, and are converged to about 5%, except beside narrow peaks and in dips. Those at the Fermi level are averaged over about 0.1 eV, so beside a steep edge they take in its tail.", "The rest of the states lies in shells that aren't named, such as most elements' outer s, or in no orbital, as between the atoms. Most metals' empty p shells aren't projected on, so their neighbours' counts and shares take in part of that weight.", "The d shell of Pa is wide enough to take in part of the neighbours' states, so its weight in the filled states and at the Fermi level can be too high.", "The remaining notes are on the crystal's structure and ground state.", "Few compounds of Pa have been made, so a missing competing phase is likelier than usual.", "DFT can miss strong correlation in the 5f bands of protactinium, so the real states at the Fermi level may be quite different.", "r²SCAN puts Cu's and Ag's filled d levels too high, so such a compound's gap is typically 0.6 to 1.1 eV too narrow, and can close."], "values": {"filled_shells": {"Pa 6d": {"electrons_per_atom": 2.2, "centre_eV": -4.79, "lower_mark_eV": -8.8, "upper_mark_eV": -0.8}, "Pa 5f": {"electrons_per_atom": 1.7, "centre_eV": -2.16, "lower_mark_eV": -6.4, "upper_mark_eV": -0.4}, "Cu 3d": {"electrons_per_atom": 9.7, "centre_eV": -3.48, "lower_mark_eV": -4.5, "upper_mark_eV": -2.2}, "Ge 4s": {"electrons_per_atom": 1.3, "centre_eV": -9.02, "lower_mark_eV": -10.3, "upper_mark_eV": -4.4}, "Ge 4p": {"electrons_per_atom": 3.1, "centre_eV": -2.9, "lower_mark_eV": -5.7, "upper_mark_eV": -0.7}, "O 2p": {"electrons_per_atom": 4.6, "centre_eV": -6.29, "lower_mark_eV": -7.2, "upper_mark_eV": -4.7}}, "states_at_the_fermi_level_per_eV_per_atom": 0.22, "mean_states_per_eV_per_atom_in_ranges_from_the_fermi_level": {"−1.5 to 0 eV": 0.5, "−0.3 to 0 eV": 0.17, "0 to 0.3 eV": 0.68, "0 to 1.5 eV": 1.95}, "shares_at_the_fermi_level_percent": {"Pa 5f": 76, "Pa 6d": 9, "Ge 4p": 8, "Cu 3d": 5, "O 2p": 1, "the rest": 2}, "states_at_the_fermi_level_per_eV_per_atom_of_its_element": {"Pa 6d": 0.078, "Pa 5f": 0.66, "Cu 3d": 0.041, "Ge 4s": 0.002, "Ge 4p": 0.072, "O 2p": 0.005}}, "structure": {"origin_choice": 2, "cell": {"a": 3.884, "c": 8.132}, "sites": [["Pa", "2c", 0.25, 0.25, 0.3364], ["Cu", "2a", 0.75, 0.25, 0], ["Ge", "2c", 0.25, 0.25, 0.8215], ["O", "2b", 0.75, 0.25, 0.5]], "relaxed_in": "r²SCAN", "starting_structure": "a calculated one from the Alexandria database"}, "ground_state": {"method": "r²SCAN", "program": "our DFT code", "energy_above_hull_meV_per_atom": 0, "magnetic_order": "none"}, "notes_on_the_results": {"notes": ["Within 1.5 eV of the Fermi level the density of states, per eV and atom and averaged over about 0.1 eV, is highest (3.00) at +0.90 eV. Within 1.5 eV of the Fermi level it is lowest (0.17) at −0.25 eV."]}, "run_times": {"this_property": ["Our DFT code, r²SCAN single point with density of states (8 atoms, 405 k-points, 2,312-point k-mesh for the density of states): 55 s on 4 vCPUs (Intel Xeon)."]}}